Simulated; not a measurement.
{"formula": "Fr2LiEuBr6", "space_group": "Fm-3m", "property": "orbital make-up of the electronic states", "method": {"name": "r²SCAN+rVV10, with Löwdin's projections of the states", "program": "our DFT code", "known_error": "In our tests on 61 crystals, our DFT code and VASP agreed within 0.05 eV on a centre and 1 point on a share nine times in ten, but another choice of orbitals often changes a share by 10 to 60% of itself, and typically moves a centre by 0.1 eV, or by 0.3 for an early metal's d and 0.7 for a metal's p."}, "notes": ["Our DFT code projects the states on free atoms' orbitals, made orthogonal by Löwdin's method, and our own script averages over energy, so counts and shares are approximate.", "A shell's centre is the mean energy of the middle 80% of its filled states, over all its element's atoms, and its marks are the means around their 10% and 90% points. Its count includes its share of the bonds, so a formally empty shell has one too.", "Energies are from the valence-band top, and states are counted down to −12 eV, or −17 for Eu 5d and Br 4p. A shell may have gaps between its marks, so its centre is a mean and needn't be a level. Weight in a distant band can pull a mark far out, and the centre too.", "The shares of the highest filled and the lowest empty state are means over any states that are degenerate with them. Those within 0.3 eV can differ, since a flatter band nearby can outweigh that state.", "The rest of the states lies in shells that aren't named, such as most elements' outer s, or in no orbital, as between the atoms. Most metals' empty p shells aren't projected on, so their neighbours' counts and shares take in part of that weight.", "The d shell of Eu is wide enough to take in part of the neighbours' states, so its weight in the filled states can be too high.", "These states are calculated without spin–orbit coupling, which would split Br 4p and Eu 4f.", "The remaining notes are on the crystal's structure and ground state.", "Nearly all the compounds of Fr from which the hull is built are copies of like elements' compounds, so a missing competing phase is likelier than usual.", "r²SCAN puts Eu's filled 4f levels too high, which narrows the gap of a compound of divalent Eu or closes it, and its volume can be 5% too small. It also binds trivalent Eu too weakly, by about 0.6 eV for each Eu atom beyond its usual error, in our test against measurement.", "Beside the open 4f shell of trivalent Ce, Eu or Yb, the gap in r²SCAN+rVV10 usually opens at the 4f levels, and was 4 to 8 times too narrow in our tests on five oxides.", "r²SCAN+rVV10 can choose the wrong magnetic order, or give one to a crystal that really has none."], "caution": "The crystal's structure or ground state is in some doubt; see the notes after the results.", "values": {"filled_shells": {"Eu 5d": {"electrons_per_atom": 1.8, "centre_eV": null, "lower_mark_eV": null, "upper_mark_eV": -1.0}, "Eu 4f": {"electrons_per_atom": 6.4, "centre_eV": -1.05, "lower_mark_eV": -1.6, "upper_mark_eV": -0.4}, "Br 4p": {"electrons_per_atom": 5.5, "centre_eV": -1.12, "lower_mark_eV": -2.2, "upper_mark_eV": -0.3}}, "shares_within_0.3_eV_of_the_valence_band_top_percent": {"Br 4p": 89, "Eu 4f": 10, "the rest": 1}, "shares_within_0.3_eV_of_the_conduction_band_bottom_percent": {"Eu 4f": 68, "Br 4p": 31, "the rest": 1}, "shares_of_the_highest_filled_state_percent": {"Br 4p": 100}, "shares_of_the_lowest_empty_state_percent": {"Eu 4f": 77, "Br 4p": 20, "the rest": 2}}, "structure": {"cell": {"a": 11.102}, "sites": [["Fr", "8c", 0.25, 0.25, 0.25], ["Li", "4a", 0, 0, 0], ["Eu", "4b", 0.5, 0.5, 0.5], ["Br", "24e", 0.2445, 0, 0]], "relaxed_in": "r²SCAN+rVV10", "starting_structure": "a guess, made by putting other elements into another crystal's structure, with its cell estimated from like compounds, by learned potentials and a fit to DFT's volumes"}, "ground_state": {"method": "r²SCAN+rVV10", "program": "our DFT code", "energy_above_hull_meV_per_atom": 0, "magnetic_order": "antiferromagnetic"}, "notes_on_the_results": {"notes": ["Part of Eu 5d lies far down, among the s bands, which pull its lower mark down to −13.4 eV, and can pull its centre too, which comes out at −3.58 eV, so neither is given as a value.", "The remaining notes are on the crystal's structure and ground state.", "Its Eu has a moment of about 6 μB, which marks it as trivalent, or nearly so. The real trivalent ion has no moment in its ground state, since its orbital moment, which is left out here, cancels its spin. r²SCAN+rVV10 also puts its one empty majority-spin 4f level at or just above the Fermi level, which closes any real gap or makes it far too narrow.", "The spins lie 7.8 Å or more apart and hardly couple, so they would be paramagnetic at all but the lowest temperatures.", "A distortion to a lower symmetry strains the crystal by up to 1.2%, which is averaged out in the structure that is given."]}, "run_times": {"this_property": ["Our DFT code, r²SCAN+rVV10 single point with density of states (20 atoms, 5×5×5 k-mesh, 9×9×9 k-mesh for the density of states, spin-polarised): 4.5 min on 16 vCPUs (Intel Xeon)."]}}